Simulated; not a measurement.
{"title": "The resistivity that dilute Sc adds to Mo", "method": "Plane-wave PAW DFT in our DFT code, at 570 eV with a Fermi–Dirac smearing of 0.1 eV. In a small cell of 64 sites, r²SCAN relaxed each defect from one or more shaken starts with no symmetry, and the lowest end was searched for lower electronic and magnetic states in each functional but LAK, which is run without spin, and only where r²SCAN finds no moment. A moment that gains under 0.01 eV is dropped. That form, and up to two within 0.2 eV of it, were then relaxed with their symmetry held in a large cell of 216 sites at the crystal's own lattice, which chose between them. The resistivity is that of a lone defect in the infinite metal, to all orders in the large cell's self-consistent potential (on 4×4×4 k-points), and is averaged over its equivalent sites and orientations. One at.% is one defect for each 100 of the crystal's atoms. PBEsol, RPBE and LAK take the same structure, scaled to their own volume of the crystal. It's the cold, dilute limit, with no phonons, clusters or Kondo effect, and with no spin–orbit coupling unless that is named.", "our tests": "In our r²SCAN tests on about ten symmetric defects in six good metals, a denser mesh or a smearing of 0.04 eV changed the resistivity by at most 2%, and a cell of half the size by at most 4% (or 5% for one very weak scatterer). On 28 impurities' places, about twice as many fresh starts of the same kinds found nothing lower by more than about 0.01 eV, but other kinds of start often did. The functionals' spread is no bound on the error. Where H, B, C, N, O, F, P, S, Cl or Ar stands for a host atom, it was also searched from farther off that site. That found a lower form or pair at about one site in five, as their records say. Other guests had that search only in a few roomy hosts. About 600 of the searched sites also had a wider search in VASP, which led to a still lower form or pair at about 4% of them, so some of the rest probably have one too.", "lab check": "This method passed its lab check on elemental metals. The main method differed from the measured residual resistivities of 67 solutes and vacancies, in 12 elemental metals, by 30% on average, where our limit for passing is 35%. The 6 vacancies were off by a factor of 1.6 on average (5 too high), and the 12 solutes in cobalt by a factor of 1.6 on average (11 too low). The worst was a magnetic solute, too low by a factor of 4.9 in r²SCAN, but within a quarter in three other functionals. The main method differed from 6 less certain values, among them Ru's only two, by a factor of 2.3 on average. We found no measurement for Rh, Ir or a compound.", "host": {"formula": "Mo", "structure": "bcc", "space group": "Im-3m (229)", "a, b and c in r²SCAN, Å": [3.151, 3.151, 3.151]}, "defects": [{"defect": "Sc on the Mo site", "the added resistivity in the dilute limit, in µΩ·cm per at.%, as a mean over directions": {"r²SCAN": 1.77, "PBEsol": 1.61, "RPBE": 1.71, "LAK": 2.06}, "the methods' range, as % of their mean": 25, "that resistivity from the small cell, in r²SCAN": {"relaxed": 1.69, "with the host's atoms left on their sites": 1.36}, "the relaxed defect, in r²SCAN": {"nearest atoms' distances from it, Å (and those of their sites in the perfect crystal)": ["8 Mo at 2.78 (2.73)", "6 Mo at 3.15 (3.15)"], "largest move of a host atom, Å": 0.05, "swelling of the crystal at a fixed number of sites, Å³, from the stress": 3.0, "Bader charge, e": 1.36}, "search": {"starts": 1}, "doubts": ["Some of these results are doubtful; see the notes after them."], "notes_on_the_results": {"doubts": ["Its r²SCAN energy of formation is about 0.3 eV lower than in the small cell, and so may not have converged."]}}], "series": ["The resistivity of Sc in place of an atom in conductors for wiring", "The resistivity of foreign atoms on the Mo site of Mo"], "structures, in r²SCAN": {"crystal": {"primitive vectors, Å": [[-1.5755, 1.5755, 1.5755], [1.5755, -1.5755, 1.5755], [1.5755, 1.5755, -1.5755]], "atoms, Å": ["Mo 0 0 0"], "supercell, in primitive vectors": [[6, 0, 0], [0, 6, 0], [0, 0, 6]]}, "Sc on the Mo site": {"place in the crystal, Å": [0.0, 0.0, 0.0], "nearest atoms, from there": ["Sc 0 0 0", "Mo 1.606 1.606 -1.606", "Mo -1.606 -1.606 1.606", "Mo 1.606 -1.606 1.606", "Mo -1.606 1.606 -1.606", "Mo -1.606 1.606 1.606", "Mo 1.606 1.606 1.606", "Mo 1.606 -1.606 -1.606", "Mo -1.606 -1.606 -1.606", "Mo 3.15 0 0", "Mo -3.15 0 0", "Mo 0 3.15 0", "Mo 0 0 3.15", "Mo 0 -3.15 0", "Mo 0 0 -3.15", "Mo 0 -3.158 3.158", "Mo 0 3.158 -3.158", "Mo -3.158 0 3.158", "Mo 3.158 3.158 0", "Mo 3.158 0 3.158", "Mo -3.158 3.158 0", "Mo 0 3.158 3.158", "Mo 0 -3.158 -3.158", "Mo 3.158 0 -3.158", "Mo 3.158 -3.158 0", "Mo -3.158 0 -3.158", "Mo -3.158 -3.158 0"]}}, "run_times": ["r²SCAN relaxation of the perfect crystal in our DFT code (1 atoms): 5 s on 8 vCPUs (AMD EPYC).", "r²SCAN relaxations from several starts, without symmetry, in our DFT code (64 atoms): 1,779 s on 16 vCPUs (Intel Xeon).", "r²SCAN search for lower electronic states in our DFT code (64 atoms): 949 s on 16 vCPUs (AMD EPYC).", "PBEsol stresses of the perfect crystal, for its volume, in our DFT code (1 atoms): 10 s on 8 vCPUs (AMD EPYC).", "PBEsol search for lower electronic states in our DFT code (64 atoms): 192 s on 16 vCPUs (Intel Xeon 6975P-C).", "RPBE stresses of the perfect crystal, for its volume, in our DFT code (1 atoms): 6 s on 8 vCPUs (AMD EPYC).", "RPBE search for lower electronic states in our DFT code (64 atoms): 145 s on 16 vCPUs (AMD EPYC).", "r²SCAN relaxation in our DFT code (216 atoms): 228 s on 16 vCPUs (Intel Xeon 6975P-C).", "r²SCAN residual resistivity in our DFT code, 3 runs (64 to 216 atoms): 78 to 493 s each on 16 vCPUs (Intel Xeon, Intel Xeon 6975P-C).", "PBEsol residual resistivity in our DFT code (216 atoms): 1,189 s on 16 vCPUs (Intel Xeon).", "RPBE residual resistivity in our DFT code (216 atoms): 607 s on 16 vCPUs (Intel Xeon 6975P-C).", "LAK stresses of the perfect crystal, for its volume, in our DFT code (1 atoms): 7 s on 8 vCPUs (AMD EPYC).", "LAK residual resistivity in our DFT code, in which at least one calculation stopped for want of memory: 457 s on 16 vCPUs (AMD EPYC 9755).", "LAK residual resistivity in our DFT code (216 atoms): 28 s on one H100.", "r²SCAN single point on the perfect supercell in our DFT code, 2 runs (64 to 216 atoms): 11 to 58 s each on 16 vCPUs (AMD EPYC).", "PBEsol single point on the perfect supercell in our DFT code (216 atoms): 51 s on 16 vCPUs (AMD EPYC).", "RPBE single point on the perfect supercell in our DFT code (216 atoms): 58 s on 16 vCPUs (AMD EPYC).", "r²SCAN stresses of the perfect crystal, for its volume, in our DFT code (1 atoms): 6 s on 8 vCPUs (AMD EPYC)."]}